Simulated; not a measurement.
{"property": "core-level binding energies and their shifts (XPS)", "surface": "hydroxylated anatase TiO₂(001), with 4.7 terminal OH per nm²", "species": "HfI4 (hafnium tetraiodide), adsorbed whole. Its Hf is bonded to 2 O of the surface; 3 of its I are each bonded to 1 Ti of the surface. Within the slab 2 Ti–O bonds formed.", "structure_from": "r²SCAN+rVV10 in our DFT code relaxed it, after a search with a learned potential. It's the lowest structure found in which the adsorbate stays whole, and its reactions, which may lead lower, weren't searched for. In that functional it lies at -1.60 eV from the clean slab and the free adsorbate.", "series": ["Core levels after adsorption of compounds of Hf on hydroxylated anatase TiO₂(001), with 4.7 terminal OH per nm², changing the ligands", "Core levels after adsorption of the compounds MI4 on hydroxylated anatase TiO₂(001), with 4.7 terminal OH per nm², changing the central atom M", "Core levels after adsorption of HfI4 on hydroxylated crystalline oxides, changing the oxide"], "slab": "The slab was cut from the bulk crystal, with 4 trilayers, of which the lowest 2 are held. Split water has opened every third row of its Ti–O–Ti bridges, at places that were sought with the learned potential PET-MAD and ranked in r²SCAN+rVV10. Its back has the same ending, which is held too. Here its cell has 12 H, 78 O, 36 Ti, Hf and 4 I in all, on 1.28 nm², which makes 0.78 of the added species per nm². The spacing of the opened rows is this cell's, and the slab leaves out the real clean face's reconstruction. One OH in six gives no hydrogen bond.", "definition": "A binding energy is the energy that takes one electron out of that atom's core shell, with the other electrons relaxed and the nuclei held, as in the main line of an X-ray photoelectron spectrum (XPS). It counts from the clean face's vacuum level, with the substrate's own lines held where they are on the clean face, as spectra are aligned in practice. A measured spectrum counts from the sample's Fermi level, and so lies several eV lower, so it's the distances between the lines here, the substrate's included, that compare with one. A shift is this line less the other, so that a positive one is a higher binding energy. Its initial-state part is the change in the depth of the shell's Kohn–Sham level without a hole, and its final-state part is the rest, which is negative where the hole is better screened. Satellites, multiplets and vibrations are left out.", "method": "Plane-wave PAW DFT in VASP 6.6.1, in r²SCAN, HSE06 and PBEsol, all on that one structure, with a cutoff of 450 eV, real-space projectors, Gaussian smearing of 0.05 eV, a shifted 2×2 mesh, and the Coulomb kernel cut off across the vacuum. The PAW files are H, O, Ti_sv, Hf_sv_GW and I. Each energy is the difference of two self-consistent total energies, with and without the hole (ΔSCF). The hole is spherical and has no spin, and the rest of the core is frozen. The runs have no spin. The electron leaves the slab. Our own classical correction turns the thin slab, with a hole in every cell, into a thick solid with one hole. It treats the hole as a charge in a layered dielectric (after Komsa and Pasquarello, Phys. Rev. Lett. 110, 095505, 2013), whose permittivity is the slab's own answer to a field in r²SCAN. With a hole the bands' fillings are held, with few or no empty bands, so VASP's warnings of too few bands and of their order are expected. The energy is minimised until a step gains under 3 meV, or for at most 16 steps (twice, if those still gain over 30), in PBEsol from the ground state's orbitals, and then in each other functional from the last one's. That aims at the state which grows out of the ground state, though where the hole pulls an empty level down, electrons can drift into it. HSE06 took one point of that mesh, plus r²SCAN's change from there to the whole mesh. Charges are Bader's, from critic2, and count the hole's own. They're only a rough guide to a shift, since a hole makes its atom's basin swell, and the border between two atoms of one element moves easily. So a species' gain of Bader electrons overstates what the hole draws from the slab, most of all where its atom is bonded to the surface. A bond here is a distance within about 0.4 Å of the sum of two covalent radii.", "scale": "The calculation gives only differences, so each functional is made to match one measured line of each element, which no shift depends on: Hf 4f7/2 at 14.2 eV from the Fermi level in hafnium (as given by the X-Ray Data Booklet), with HSE06 made to match r²SCAN on HfCl4 gas instead; I 3d5/2 at 627.56 eV in HI gas (as given by Beach, 1985); Ti 2p3/2 at 453.8 eV from the Fermi level in titanium (as given by the X-Ray Data Booklet), with HSE06 made to match r²SCAN on TiCl4 gas instead; O 1s at 539.9 eV in H2O gas (as given by Ozaki et al., 2016). ", "known_errors": "Our lab check was on OH, water and small molecules on oxides, half of them on TiO₂. r²SCAN missed 14 measured shifts between two lines of one element in one sample by 0.30 eV on average, or 11% of their mean size (HSE06 by 0.31 eV and PBEsol by 0.29 eV), and by 1.1 at most, and had the right sign in 14 of the 14 of 0.2 eV or more. It missed 4 distances between lines of unlike elements by 0.34 eV on average, or 0.16% (HSE06 by 0.26 eV and PBEsol by 0.53 eV), and by 0.5 at most. That met our own marks. It had no case like this one, with such a species on this sort of substrate, so these values' errors may be larger. A transition metal's own line in a compound is less sure: r²SCAN missed 6 measured shifts of Ti, Cr, Fe and Co between gases by 0.45 eV on average, or 18% (HSE06 by 0.30 eV). The scale of Hf and Ti is set in a metallic crystal, and carries over to other materials less well. On such scales r²SCAN's binding energies of gases were off from measurements by -0.1 to +0.1 eV for Sn, -1.2 to -0.3 eV for Ti, -1.1 to -0.3 eV for Cr, +0.3 to +0.4 eV for Fe and +0.2 to +0.9 eV for Co (at most 0.3%), and no other element was tested. A distance between such a line and another element's has that error too, and shifts between like compounds should be surer. On the molecules by which we chose the PAW files, r²SCAN's shifts differed on average from those of all-electron PySCF, whose whole core relaxes, by 0.04 eV for Hf (2%; 3 molecules; 0.25 eV in the final-state part alone), 0.05 eV for I (1%; 3 molecules; 0.32 eV in the final-state part alone), 0.09 eV for Ti (3%; 3 molecules; 0.10 eV in the final-state part alone) and 0.03 eV for O (2%; 8 molecules; 0.05 eV in the final-state part alone). In tests on a few insulators and semiconductors, a line moved by 0.03 eV on average and 0.16 at most with the holes twice as far apart, at the same coverage (21 holes, in PBEsol); by 0.03 eV on average and 0.10 at most with a thicker slab (9 holes, in PBEsol); by 0.01 eV on average and 0.08 at most with a finer k-mesh (15 holes, in PBEsol); by 0.03 eV on average and 0.13 at most with a cutoff of 600 eV and exact projectors (9 holes, in r²SCAN). Between our thin slabs of one compound, the distance of the substrate's own lines from each other varies by up to about 0.4 eV (0.7 in SrTiO₃). No shift of a surface species from a free molecule was checked against measurements, and such a one also has the error of the face's vacuum level. The lines are for this coverage, and include the field of the species in the other cells. In three PBEsol tests outside metals, a quarter of the coverage moved a line by 0.14 to 0.37 eV, or 14 to 27% of the species' change to the vacuum level. A line also depends on its structure: bonds 0.02 Å shorter moved one molecule's Hf 4f by 0.22 eV.", "not_calculated": "The lines of 1 further sort of atom in or beside the species.", "substrate": {"about": "Its own lines are of a hole on one atom near the clean slab's middle, which is only 5 Å under its outermost atoms, moved by their initial-state shifts to the mean of that element's atoms there.", "binding_energy_eV": {"Ti 2p3/2": {"r²SCAN": 463.5, "HSE06": 463.84, "PBEsol": 463.03}, "O 1s": {"r²SCAN": 535.65, "HSE06": 535.76, "PBEsol": 535.69}}, "standard_deviation_of_those_atoms'_levels_in_r²SCAN_eV": {"Ti": 0.06, "O": 0.12}, "electronic_permittivity_in_the_slab's_middle_in_r²SCAN": 5.7, "change_of_the_vacuum_level_from_the_clean_face's_in_r²SCAN_eV": 0.29}, "lines": [{"line": "Hf 4f7/2", "atom": "Hf1", "which_is": "Hf in HfI4, bonded to 4 I, and to 2 O of the surface", "atoms_like_it_with_itself": 1, "bond_lengths_ang": {"I": [2.75, 2.85, 2.91, 2.92], "surface O": [2.07, 2.08]}, "height_over_the_clean_face's_outermost_heavy_atom_ang": 1.1, "binding_energy_eV": {"r²SCAN": 22.38, "HSE06": 22.46, "PBEsol": 21.95}, "shifts": [{"from": "free HfI4's Hf bonded to 4 I", "eV": {"r²SCAN": -0.92, "HSE06": -0.87, "PBEsol": -1.0}, "initial-state_part_in_r²SCAN_eV": 0.04, "final-state_part_in_r²SCAN_eV": -0.96}], "in_r²SCAN": {"bader_charge_without_and_with_the_hole_e": [2.26, 2.1], "species'_gain_of_bader_electrons_with_the_hole": 0.36, "correction_for_the_hole's_images_already_included_eV": 2.82}}, {"line": "I 3d5/2", "atom": "I2", "which_is": "I in HfI4, bonded to Hf, and to Ti of the surface", "atoms_like_it_with_itself": 3, "bond_lengths_ang": {"Hf": [2.92], "surface Ti": [3.07]}, "height_over_the_clean_face's_outermost_heavy_atom_ang": 1.2, "binding_energy_eV": {"r²SCAN": 624.73, "HSE06": 624.82, "PBEsol": 624.74}, "shifts": [{"from": "free HfI4's I bonded to Hf", "eV": {"r²SCAN": -1.57, "HSE06": -1.52, "PBEsol": -1.58}, "initial-state_part_in_r²SCAN_eV": -0.29, "final-state_part_in_r²SCAN_eV": -1.28}], "in_r²SCAN": {"bader_charge_without_and_with_the_hole_e": [-0.57, 0.06], "species'_gain_of_bader_electrons_with_the_hole": 0.24, "range_of_the_like_atoms'_initial-state_shifts_from_this_one_eV": [-0.11, 0.05], "correction_for_the_hole's_images_already_included_eV": 2.75}}, {"line": "I 3d5/2", "atom": "I3", "which_is": "I in HfI4, bonded to Hf", "atoms_like_it_with_itself": 1, "bond_lengths_ang": {"Hf": [2.75]}, "height_over_the_clean_face's_outermost_heavy_atom_ang": 3.7, "binding_energy_eV": {"r²SCAN": 624.48, "HSE06": 624.55, "PBEsol": 624.52}, "shifts": [{"from": "free HfI4's I bonded to Hf", "eV": {"r²SCAN": -1.82, "HSE06": -1.79, "PBEsol": -1.8}, "initial-state_part_in_r²SCAN_eV": -0.74, "final-state_part_in_r²SCAN_eV": -1.08}], "in_r²SCAN": {"bader_charge_without_and_with_the_hole_e": [-0.55, 0.12], "species'_gain_of_bader_electrons_with_the_hole": 0.25, "correction_for_the_hole's_images_already_included_eV": 3.01}}, {"line": "Ti 2p3/2", "atom": "Ti4", "which_is": "surface Ti bonded to 5 O, and to I of the species", "atoms_like_it_with_itself": 3, "bond_lengths_ang": {"O": [1.85, 1.88, 1.92, 1.95, 1.97], "species I": [3.07]}, "height_over_the_clean_face's_outermost_heavy_atom_ang": -1.6, "doubt": "Its energy was slow to settle, probably as electrons drifted into a level that the hole pulls down. So every functional's value may include some or all of that transfer, and a measured line may be split, or lie higher. ", "binding_energy_eV": {"r²SCAN": 463.07, "HSE06": 463.39, "PBEsol": 462.65}, "shifts": [{"from": "the substrate's own line", "eV": {"r²SCAN": -0.43, "HSE06": -0.46, "PBEsol": -0.38}, "initial-state_part_in_r²SCAN_eV": -0.29, "final-state_part_in_r²SCAN_eV": -0.14}], "in_r²SCAN": {"bader_charge_without_and_with_the_hole_e": [2.29, 2.05], "range_of_the_like_atoms'_initial-state_shifts_from_this_one_eV": [-0.04, 0.34], "correction_for_the_hole's_images_already_included_eV": 2.61}}, {"line": "O 1s", "atom": "O5", "which_is": "surface O bonded to 2 Ti, and to Hf of the species", "atoms_like_it_with_itself": 1, "bond_lengths_ang": {"Ti": [1.93, 2.1], "species Hf": [2.08]}, "height_over_the_clean_face's_outermost_heavy_atom_ang": -0.9, "binding_energy_eV": {"r²SCAN": 535.88, "HSE06": 535.98, "PBEsol": 535.92}, "shifts": [{"from": "the substrate's own line", "eV": {"r²SCAN": 0.23, "HSE06": 0.22, "PBEsol": 0.23}, "initial-state_part_in_r²SCAN_eV": 0.16, "final-state_part_in_r²SCAN_eV": 0.07}], "in_r²SCAN": {"bader_charge_without_and_with_the_hole_e": [-1.22, -0.78], "correction_for_the_hole's_images_already_included_eV": 2.61}}, {"line": "O 1s", "atom": "O6", "which_is": "surface O bonded to H and Ti, and to Hf of the species", "atoms_like_it_with_itself": 1, "bond_lengths_ang": {"H": [0.96], "Ti": [2.03], "species Hf": [2.07]}, "height_over_the_clean_face's_outermost_heavy_atom_ang": 0.5, "binding_energy_eV": {"r²SCAN": 537.54, "HSE06": 537.63, "PBEsol": 537.47}, "shifts": [{"from": "the substrate's own line", "eV": {"r²SCAN": 1.89, "HSE06": 1.87, "PBEsol": 1.78}, "initial-state_part_in_r²SCAN_eV": 0.73, "final-state_part_in_r²SCAN_eV": 1.16}], "in_r²SCAN": {"bader_charge_without_and_with_the_hole_e": [-1.3, -0.83], "correction_for_the_hole's_images_already_included_eV": 2.69}}, {"line": "Ti 2p3/2", "atom": "Ti7", "which_is": "surface Ti bonded to 6 O", "atoms_like_it_with_itself": 1, "bond_lengths_ang": {"O": [1.77, 1.84, 1.97, 1.99, 2.19, 2.26]}, "height_over_the_clean_face's_outermost_heavy_atom_ang": -1.4, "doubt": "Its energy was slow to settle, probably as electrons drifted into a level that the hole pulls down. So every functional's value may include some or all of that transfer, and a measured line may be split, or lie higher. ", "binding_energy_eV": {"r²SCAN": 462.94, "HSE06": 463.21, "PBEsol": 462.51}, "shifts": [{"from": "the substrate's own line", "eV": {"r²SCAN": -0.56, "HSE06": -0.63, "PBEsol": -0.52}, "initial-state_part_in_r²SCAN_eV": -0.76, "final-state_part_in_r²SCAN_eV": 0.2}], "in_r²SCAN": {"bader_charge_without_and_with_the_hole_e": [2.31, 2.1], "correction_for_the_hole's_images_already_included_eV": 2.58}}, {"line": "Ti 2p3/2", "atom": "Ti8", "which_is": "surface Ti bonded to 6 O", "atoms_like_it_with_itself": 1, "bond_lengths_ang": {"O": [1.88, 1.93, 1.94, 1.98, 2.03, 2.13]}, "height_over_the_clean_face's_outermost_heavy_atom_ang": -1.5, "doubt": "Its energy was slow to settle, probably as electrons drifted into a level that the hole pulls down. So every functional's value may include some or all of that transfer, and a measured line may be split, or lie higher. ", "binding_energy_eV": {"r²SCAN": 463.64, "HSE06": 464.06, "PBEsol": 463.2}, "shifts": [{"from": "the substrate's own line", "eV": {"r²SCAN": 0.14, "HSE06": 0.22, "PBEsol": 0.17}, "initial-state_part_in_r²SCAN_eV": 0.37, "final-state_part_in_r²SCAN_eV": -0.23}], "in_r²SCAN": {"bader_charge_without_and_with_the_hole_e": [2.33, 2.08], "correction_for_the_hole's_images_already_included_eV": 2.66}}], "agreement_of_the_functionals": {"shifts_whose_sign_they_agree_on": 8, "shifts_whose_sign_they_disagree_on": 0, "their_mean_span": "0.08 eV, or 8% of the shifts' mean size"}, "clean_face's_top_atoms'_binding_energies_in_r²SCAN_eV": ["O bonded to H and Ti, 0.1 Å deep: 536.17", "O bonded to H and Ti, 0.1 Å deep: 536.97", "Ti bonded to 5 O, 1.7 Å deep: 463.21", "O bonded to 2 Ti, 0.9 Å deep: 535.73", "O bonded to 3 Ti, 1.9 Å deep: 535.79", "O bonded to 3 Ti, 3.5 Å deep: 535.63"], "structure": {"about": "In Å, with z along the outward normal. The atoms with lines are numbered, and the rest of the species and the slab's nearest atoms follow.", "cell_ang": [[11.325, 0.0, 0.0], [0.0, 11.325, 0.0], [0.0, 0.0, 25.0]], "atoms": ["Hf1 0.00 0.00 0.00", "I2 2.00 -2.13 0.10", "I3 -0.68 0.59 2.60", "Ti4 3.10 -1.93 -2.76", "O5 -0.41 -0.17 -2.03", "O6 -0.89 1.74 -0.65", "Ti7 3.17 -5.54 -2.55", "Ti8 -0.66 1.64 -2.67", "I 2.36 1.68 0.25", "I -1.92 -2.10 0.06", "H -0.86 2.60 -0.21", "O 3.18 -3.78 -2.46", "O 3.06 -5.81 -0.74", "O 3.17 -0.13 -2.35", "O -2.50 1.67 -3.07", "O 1.22 -1.97 -3.16", "O 1.22 1.74 -3.13", "O 3.13 -1.94 -4.70", "O 5.03 -1.96 -3.14", "O 5.06 -5.70 -3.09", "O -0.66 1.72 -4.64", "O 1.28 -5.77 -3.13", "Ti -0.66 -2.14 -2.72", "O -0.41 3.72 -2.29", "O 3.18 -5.86 -4.72", "O 3.20 -7.79 -2.29", "H 3.22 -7.66 -1.33", "H 0.55 3.71 -2.17", "H 2.99 -5.05 -0.16", "O -2.50 -1.88 -3.18", "Ti 1.25 -2.02 -5.10", "Ti 4.99 -2.01 -5.10", "Ti -2.53 1.75 -5.10", "Ti 1.23 1.75 -5.09"]}, "run_times": ["the ground state of a slab in VASP, in PBEsol and then r²SCAN, with its answer to a field (131 atoms): 1,338 s on 16 vCPUs (AMD EPYC).", "the ground state of a slab in VASP, in PBEsol and then r²SCAN and then HSE06 (131 atoms): 6,020 s on 16 vCPUs (AMD EPYC).", "a core hole of a slab in VASP, in PBEsol and then r²SCAN, 8 runs (131 atoms): 763 to 1,308 s each on 16 vCPUs (AMD EPYC, Intel Xeon).", "a core hole of a slab in VASP, in PBEsol and then r²SCAN and then HSE06, 8 runs (131 atoms): 2,562 to 3,927 s each on 16 vCPUs (AMD EPYC, Intel Xeon)."]}